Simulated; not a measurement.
{"formula": "SrV2(PO4)2·2H2O", "space_group": "C2/m", "property": "band gap", "method": {"name": "HSE06, without phonons or spin–orbit coupling", "program": "dft", "known_error": "In our tests on seven magnetic oxides of Ti or V, HSE06's gap was 0.9 to 2.2 eV wider than the measured one."}, "notes": ["Excitations within a partly filled d shell can absorb light far below this gap.", "Coordinates of k are in the reciprocal axes of the conventional cell.", "The remaining notes are on the crystal's structure and ground state.", "r²SCAN+U can choose the wrong magnetic order, or give one to a crystal that really has none."], "structure": {"cell": {"a": 9.052, "b": 6.045, "c": 7.578, "beta": 114.53}, "sites": [["Sr", "2a", 0, 0, 0], ["V", "4f", 0.25, 0.25, 0.5], ["H", "4i", 0.0733, 0, 0.6425], ["H", "4i", 0.2498, 0, 0.7976], ["P", "4i", 0.4117, 0, 0.2168], ["O", "4i", 0.1823, 0, 0.6486], ["O", "4i", 0.2911, 0, 1.0045], ["O", "4i", 0.3058, 0, 0.3364], ["O", "8j", 0.0189, 0.2901, 0.2644]], "relaxed_in": "r²SCAN+U (U = 1 eV on V)", "starting_structure": "a calculated one from the Open Quantum Materials Database"}, "values": {"band_gap_eV": 3.96, "gap_type": "indirect", "valence_top_at": "zone-boundary point k = (0.5, 0.5, −0.5)", "conduction_bottom_at": "Γ", "least_direct_gap_eV": 4.2, "least_direct_gap_at": "Γ", "sizes_of_the_largest_moments_within_atomic_spheres_μB": {"V": 2.24}}, "ground_state": {"method": "r²SCAN+U", "program": "dft", "energy_above_hull_meV_per_atom": 25, "band_gap_eV": 3.0, "magnetic_order": "antiferromagnetic"}, "run_times": {"this_property": ["HSE06 single point with band energies (19 atoms, 45 k-points, bands at 5 k-points, spin-polarised): 35 s on 16 vCPUs (Intel Xeon)."]}}